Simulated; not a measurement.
{"formula": "Ba5Te4Se", "space_group": "Immm", "property": "dielectric response", "method": {"name": "r²SCAN perturbation theory for the field, and r²SCAN+rVV10 finite displacements for the vibrations, at 0 K", "program": "dft", "known_error": "In our tests against measurements, in r²SCAN, electronic permittivities of main-group and closed-shell compounds were typically 4% too high (65 crystals), and static ones under 20 were 4% off (85, mostly measured at room temperature)."}, "notes": ["The indices and the reflectance, at normal incidence, hold well below the gap and above the vibrations, and the polarisability is by Clausius and Mossotti's relation. A single permittivity is a mean over directions, and the single index and the reflectance follow from the mean electronic permittivity. The principal indices are listed lowest first, and the birefringence is their spread.", "Tensors have x along a and y in the plane of a and b, and a Born tensor is that of the atom at its site's listed position, with a row for each direction of the field. An element's sites are numbered in the structure's order.", "The listed frequencies are harmonic, at Γ and transverse, with each degenerate set given once. Stability away from Γ wasn't calculated.", "The values leave out spin–orbit coupling.", "The remaining notes are on the crystal's structure and ground state.", "The gap in r²SCAN+rVV10 is typically 20 to 30% too narrow, by our tests.", "With spin–orbit coupling a gap in r²SCAN+rVV10 is usually too narrow, so it needn't be nearer the real one than the gap without."], "structure": {"cell": {"a": 4.894, "b": 6.948, "c": 24.544}, "sites": [["Ba", "2a", 0, 0, 0], ["Ba", "4i", 0, 0, 0.2014], ["Ba", "4i", 0, 0, 0.4066], ["Te", "4j", 0.5, 0, 0.0997], ["Te", "4j", 0.5, 0, 0.3032], ["Se", "2d", 0.5, 0, 0.5]], "relaxed_in": "r²SCAN+rVV10", "starting_structure": "a calculated one from the Alexandria database"}, "values": {"static_permittivity": 11.8, "electronic_permittivity": 5.28, "ionic_permittivity": 6.51, "refractive_index": 2.3, "principal_refractive_indices": [2.297, 2.298, 2.299], "birefringence": 0.003, "reflectance_below_the_gap": 0.155, "electronic_polarisability_Å3_per_formula_unit": 58.6, "static_permittivity_tensor": [[11.4, 0, 0], [0, 12.6, 0], [0, 0, 11.4]], "electronic_permittivity_tensor": [[5.29, 0, 0], [0, 5.27, 0], [0, 0, 5.28]], "born_charges_e": [{"site": "Ba1", "mean": 2.54, "tensor": [[2.58, 0, 0], [0, 2.4, 0], [0, 0, 2.64]]}, {"site": "Ba2", "mean": 2.51, "tensor": [[2.48, 0, 0], [0, 2.54, 0], [0, 0, 2.49]]}, {"site": "Ba3", "mean": 2.54, "tensor": [[2.55, 0, 0], [0, 2.55, 0], [0, 0, 2.53]]}, {"site": "Te1", "mean": -2.49, "tensor": [[-2.48, 0, 0], [0, -2.46, 0], [0, 0, -2.54]]}, {"site": "Te2", "mean": -2.5, "tensor": [[-2.48, 0, 0], [0, -2.55, 0], [0, 0, -2.47]]}, {"site": "Se", "mean": -2.65, "tensor": [[-2.72, 0, 0], [0, -2.56, 0], [0, 0, -2.67]]}], "infrared_active_frequencies_cm-1": [40, 56, 64, 65, 66, 81, 82, 91, 100, 103, 105, 106, 110, 111, 133], "permittivity_that_each_adds": [0.03, 0.04, 0.0, 0.72, 0.05, 0.43, 0.04, 0.65, 1.82, 0.15, 1.2, 1.13, 0.05, 0.12, 0.06], "other_optical_frequencies_cm-1": [40, 50, 62, 64, 64, 80, 86, 98, 107, 109, 112, 122], "highest_polar_longitudinal_frequency_cm-1": 150}, "ground_state": {"method": "r²SCAN+rVV10", "program": "dft", "energy_above_hull_meV_per_atom": 12, "magnetic_order": "none"}, "notes_on_the_results": {"notes": ["Of the 6.51 that the ions add to the mean permittivity, 1.82 comes from the vibration at 100 cm⁻¹ (kinetic energy 46% Ba, 34% Te and 20% Se), 1.20 from that at 105 cm⁻¹ (49% Ba, 38% Te and 14% Se) and 1.13 from that at 106 cm⁻¹ (51% Te and 49% Ba). The lowest vibration that adds 0.1 or more is at 65 cm⁻¹ (75% Ba and 21% Te), and adds 0.72. The polar vibrations' mean frequency, weighted by what each adds and taken over inverse squares, is 92 cm⁻¹.", "The lowest optical vibration's kinetic energy is 62% Ba and 31% Te, and the highest one's 45% Ba, 37% Se and 19% Te.", "The structure's symmetry forbids piezoelectricity."]}, "run_times": {"this_property": ["r²SCAN+rVV10 finite-difference Γ-point phonons with their ground state (10 atoms, 40 k-points): 80 s on 16 vCPUs (Intel Xeon).", "r²SCAN DFPT permittivity and Born charges with their ground state (10 atoms, 40 k-points, further k-points of its own for the field's response): 50 s on 16 vCPUs (AMD EPYC).", "Together these used 35 vCPU-minutes."]}}